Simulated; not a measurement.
{"formula": "La2Zn5In", "space_group": "Cmcm", "property": "relaxed structure and formation energy", "method": {"name": "r²SCAN", "program": "dft", "known_error": "On alloys and other crystals with few anions or none in our tests, it missed measured formation enthalpies by 0.05 eV per atom and volumes by 1.5% on average. Its competing phases and elements may have used any of our builds. Put on one zero, their energies agreed within 0.13 meV per atom in nine of ten, but about one magnetic run in fifty ended in another state."}, "notes": ["A learned potential took the relaxation's first steps, and DFT finished it. No distortion of lower symmetry was looked for, except any that an order of spins or orbitals brings, so the crystal may be unstable against one.", "The hull is built from a list of measured and predicted phases of these elements, in the same method. Most of those were relaxed by a learned potential and then loosely by DFT, which in a few left the potential's cell as it was.", "The states at the Fermi level are averaged over about 0.1 eV.", "A label such as La1 counts that element's sites, in the structure's order.", "The formation energy is relative to double hcp La, hcp Zn and tetragonal In.", "Our list of phases has no other structure of this formula, so none was compared."], "structure": {"cell": {"a": 4.546, "b": 16.746, "c": 9.125}, "sites": [["La", "4a", 0, 0, 0], ["La", "4c", 0, 0.2097, 0.25], ["Zn", "4c", 0, 0.399, 0.25], ["Zn", "8f", 0, 0.1836, 0.6093], ["Zn", "8f", 0, 0.3449, 0.5128], ["In", "4c", 0, 0.559, 0.25]], "relaxed_in": "r²SCAN", "before_relaxation": {"source": "a calculated one from the Alexandria database", "space_group": "Cmcm", "cell": {"a": 4.585, "b": 16.836, "c": 9.177}, "sites": [["La", "4a", 0, 0, 0], ["La", "4c", 0, 0.2099, 0.25], ["Zn", "4c", 0, 0.3995, 0.25], ["Zn", "8f", 0, 0.1841, 0.608], ["Zn", "8f", 0, 0.3452, 0.5144], ["In", "4c", 0, 0.5587, 0.25]]}}, "values": {"formation_energy_eV_per_atom": -0.436, "energy_above_hull_meV_per_atom": 22, "cohesive_energy_eV_per_atom": 2.64, "band_gap_eV": 0.0, "states_at_fermi_level_per_eV_per_atom": 0.5, "unenhanced_sommerfeld_coefficient_mJ_per_K2_per_mol_of_atoms": 1.18, "density_g_per_cm3": 6.88, "volume_Å3_per_atom": 21.71, "magnetic_order": "none", "dimensions_of_bonding": 3, "is_polar": false, "nearest_neighbours_Å": {"Zn–Zn": 2.56, "Zn–In": 2.68, "La–Zn": 3.16}, "neighbours": {"La1": "10 Zn (2 at 3.23, 4 at 3.45 and 4 at 3.64 Å) and 4 In at 3.37 Å", "La2": "13 Zn at 3.16 to 3.31 Å and 2 In at 3.40 Å", "Zn1": "6 Zn (2 at 2.56 and 4 at 2.95 Å), 1 In at 2.68 Å and 5 La (1 at 3.17 and 4 at 3.64 Å)", "Zn2": "6 Zn at 2.57 to 2.95 Å and 4 La (2 at 3.16, 1 at 3.23 and 1 at 3.31 Å)", "Zn3": "4 Zn (1 at 2.56, 2 at 2.58 and 1 at 2.84 Å), 1 In at 2.70 Å and 5 La (2 at 3.27, 1 at 3.30 and 2 at 3.45 Å)", "In": "3 Zn (1 at 2.68 and 2 at 2.70 Å) and 6 La (4 at 3.37 and 2 at 3.40 Å)"}, "lowest_mixture_of_other_formulas": [{"formula": "LaZn4", "space_group": "Cmcm", "share_of_atoms": 0.625, "formation_energy_eV_per_atom": -0.372, "structure_is_from": "the Materials Project"}, {"formula": "LaZnIn", "space_group": "P6_3mc", "share_of_atoms": 0.375, "formation_energy_eV_per_atom": -0.6, "structure_is_from": "our own calculations"}], "energy_above_that_mixture_meV_per_atom": 22}, "notes_on_the_results": {"notes": ["The relaxed crystal is itself among the listed phases, one from Alexandria.", "No lower state came from starting with parallel or opposed spins."]}, "run_times": {"relaxation_and_ground_state": ["The learned potential PET-MAD, first guess at the structure, which DFT may not use (16 atoms): 14 s on 4 vCPUs (AMD EPYC).", "r²SCAN single point, 3 runs (16 atoms): from 17 s (120 k-points, light settings) to 37 s (45 k-points, spin-polarised) on 4 vCPUs (AMD EPYC), summing to 77 s.", "r²SCAN single point, 9 runs: from 10 s (16 atoms, 270 k-points) to 28 s (32 atoms, 72 k-points, spin-polarised, light settings) on 16 vCPUs (AMD EPYC), summing to 2.6 min.", "r²SCAN relaxation (16 atoms, 108 k-points, 5 steps): 17 s on 16 vCPUs (AMD EPYC).", "r²SCAN single point with band energies (16 atoms, 144 k-points, bands at 142 k-points): 24 s on 16 vCPUs (AMD EPYC).", "Together these used 59 vCPU-minutes."]}}